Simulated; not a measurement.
{"formula": "CaY2ZrAs4", "space_group": "P2/m", "property": "relaxed structure and formation energy", "method": {"name": "r²SCAN", "program": "dft", "known_error": "On compounds other than oxides and halides in our tests, it missed measured formation enthalpies by 0.06 eV per atom and volumes by 1.6% on average. Its competing phases and elements may have used any of our builds. Put on one zero, their energies agreed within 0.13 meV per atom in nine of ten, but about one magnetic run in fifty ended in another state."}, "notes": ["A learned potential took the relaxation's first steps, and DFT finished it. No distortion of lower symmetry was looked for, except any that an order of spins or orbitals brings, so the crystal may be unstable against one.", "The hull is built from a list of measured and predicted phases of these elements, in the same method. Most of those were relaxed by a learned potential and then loosely by DFT, which in a few left the potential's cell as it was.", "In our tests the cohesive energies of 22 transition metals missed by 0.4 eV per atom on average, and a compound carries its elements' errors in proportion.", "The states at the Fermi level are averaged over about 0.1 eV.", "A label such as Y1 counts that element's sites, in the structure's order.", "Our list of phases has no other structure of this formula, so none was compared."], "values": {"formation_energy_eV_per_atom": -1.565, "energy_above_hull_meV_per_atom": 47, "cohesive_energy_eV_per_atom": 5.0, "band_gap_eV": 0.0, "states_at_fermi_level_per_eV_per_atom": 0.12, "unenhanced_sommerfeld_coefficient_mJ_per_K2_per_mol_of_atoms": 0.28, "density_g_per_cm3": 5.33, "volume_Å3_per_atom": 23.72, "magnetic_order": "none", "dimensions_of_bonding": 3, "is_polar": false, "nearest_neighbours_Å": {"Zr–As": 2.78, "Y–As": 2.85, "Ca–As": 2.88}, "neighbours": {"Ca": "6 As (2 at 2.88 and 4 at 2.90 Å) [CaAs₆ octahedron, angles 87 to 93°]", "Y1": "6 As at 2.95 Å [YAs₆ octahedron]", "Y2": "6 As (2 at 2.85 and 4 at 2.86 Å) [YAs₆ octahedron]", "Zr": "6 As (2 at 2.78 and 4 at 2.81 Å) [ZrAs₆ octahedron]", "As1": "2 Zr at 2.81 Å, 3 Y (1 at 2.85 and 2 at 2.95 Å) and 1 Ca at 2.88 Å", "As2": "1 Zr at 2.78 Å, 3 Y (2 at 2.86 and 1 at 2.95 Å) and 2 Ca at 2.90 Å"}, "lowest_mixture_of_other_formulas": [{"formula": "YAs", "space_group": "Fm-3m", "share_of_atoms": 0.5, "formation_energy_eV_per_atom": -1.816, "structure_is_from": "the Materials Project"}, {"formula": "CaZrAs2", "space_group": "R-3m", "share_of_atoms": 0.5, "formation_energy_eV_per_atom": -1.407, "structure_is_from": "Alexandria"}], "energy_above_that_mixture_meV_per_atom": 47}, "structure": {"cell": {"a": 6.997, "b": 4.057, "c": 7.073, "beta": 109.06}, "sites": [["Ca", "1a", 0, 0, 0], ["Y", "1e", 0.5, 0.5, 0], ["Y", "1g", 0.5, 0, 0.5], ["Zr", "1f", 0, 0.5, 0.5], ["As", "2m", 0.2395, 0, 0.7374], ["As", "2n", 0.2464, 0.5, 0.2612]], "relaxed_in": "r²SCAN", "before_relaxation": {"source": "a calculated one from the Alexandria database", "space_group": "P2/m", "cell": {"a": 7.011, "b": 4.066, "c": 7.095, "beta": 109.06}, "sites": [["Ca", "1a", 0, 0, 0], ["Y", "1e", 0.5, 0.5, 0], ["Y", "1g", 0.5, 0, 0.5], ["Zr", "1f", 0, 0.5, 0.5], ["As", "2m", 0.2397, 0, 0.7377], ["As", "2n", 0.2464, 0.5, 0.2607]]}}, "notes_on_the_results": {"notes": ["Through its 6 As, Ca shares edges with 2 Ca, 6 Y and 4 Zr, and corners with 6 Y. Through its 6 As, Y1 shares edges with 4 Ca, 6 Y and 2 Zr, and corners with 6 Zr. Through its 6 As, Y2 shares edges with 2 Ca, 6 Y and 4 Zr, and corners with 6 Ca. Through its 6 As, Zr shares edges with 4 Ca, 6 Y and 2 Zr, and corners with 6 Y.", "The formation energy is relative to fcc Ca, hcp Y (ferromagnetic in r²SCAN, unlike the real metal; the moments lower that metal by about 40 meV per Y atom), ω-Zr (lower in r²SCAN than its usual form) and black As (not its usual form).", "No lower state came from starting with parallel spins.", "Its electrons could fill whole bands, but these overlap the next by at least 0.85 eV."]}, "run_times": {"relaxation_and_ground_state": ["The learned potential PET-MAD, first guess at the structure, which DFT may not use (8 atoms): 18 s on 4 vCPUs (AMD EPYC).", "r²SCAN single point, 4 runs (8 atoms): from 8 s (168 k-points, light settings) to 21 s (168 k-points, spin-polarised, light settings) on 4 vCPUs (AMD EPYC), summing to 55 s.", "r²SCAN single point (8 atoms, 432 k-points): 11 s on 16 vCPUs (AMD EPYC).", "r²SCAN relaxation (8 atoms, 224 k-points, 5 steps): 13 s on 16 vCPUs (AMD EPYC).", "r²SCAN single point with band energies (8 atoms, 240 k-points, bands at 298 k-points): 10 s on 16 vCPUs (AMD EPYC).", "Together these used 14 vCPU-minutes."]}}